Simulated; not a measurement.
{"formula": "CaNb2O6", "space_group": "Pbcn", "property": "Bader charges", "method": {"name": "r²SCAN, with Bader's analysis of the density", "program": "our DFT code", "known_error": "In our tests on over 100 crystals, our DFT code's and VASP's mean charges of an element differed by 0.01 e in the median, and by about 0.3 e at most, in perchlorates, where our DFT code's match a calculation with all the electrons."}, "notes": ["Sites are numbered by element in the order of the structure's list, and are given only where an element's atoms differ by 0.05 e or more.", "A Bader charge is not an oxidation state: in a salt it's usually smaller, and in an alloy it also counts how the atoms share the space.", "Our own script averages the atoms' charges, and gives any maximum of the density on a bond between two like atoms of a non-metal or metalloid to those atoms.", "The remaining notes are on the crystal's structure and ground state.", "In a wide-gap oxide of Ti, V, Nb, Ta, Mo or W, the gap in r²SCAN is typically 0 to 15% below the measured edge of absorption, by our tests."], "values": {"mean_charges_e": {"Ca": 1.65, "Nb": 2.84, "O": -1.22}, "charges_of_unlike_sites_e": {"O1": -1.14, "O2": -1.26, "O3": -1.26}, "mean_basin_volumes_Å3": {"Ca": 11.5, "Nb": 9.4, "O": 13.8}}, "structure": {"cell": {"a": 15.001, "b": 5.784, "c": 5.218}, "sites": [["Ca", "4c", 0, 0.2221, 0.25], ["Nb", "8d", 0.1651, 0.3138, 0.7009], ["O", "8d", 0.0884, 0.0986, 0.5954], ["O", "8d", 0.0997, 0.4304, 0.9916], ["O", "8d", 0.243, 0.3599, 0.3766]], "relaxed_in": "r²SCAN", "starting_structure": "a measured one from the Crystallography Open Database"}, "ground_state": {"method": "r²SCAN", "program": "our DFT code", "energy_above_hull_meV_per_atom": 0, "magnetic_order": "none"}, "run_times": {"this_property": ["Our DFT code, r²SCAN single point with Bader charges (36 atoms, 100 k-points): 17 s on 16 vCPUs (AMD EPYC)."]}}